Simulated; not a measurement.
{"subject": "a clean grain boundary", "material": "W (bcc)", "boundary": "Σ11 (113)[1-10] symmetric tilt boundary", "method": "Plane-wave PAW DFT in our DFT code, at 0 K, without vibrations or spin–orbit coupling. The cell is a periodic bicrystal of 56 atoms, with two equivalent boundaries about 14 Å apart. r²SCAN relaxed its atoms (to 0.01 eV/Å, from a shaken start in place of the program's test for saddles) and its third vector, with the other two held at r²SCAN's bulk lattice. The boundary's energy is the bicrystal's excess over the perfect crystal, on the same k-points in the plane. The work of separation is the energy to part one boundary into two faces in the same repeat, so it has no plastic work and no larger reconstruction. The faces are as the cut leaves them, and may keep part of the boundary. r²SCAN relaxed the faces on a coarser mesh, and their energy is on the bicrystal's. The values in PBEsol and RPBE are single points on r²SCAN's structures, scaled evenly to each method's own bulk volume. The bicrystal's mesh has 102 k-points, a Gaussian smearing of 0.15 eV is extrapolated to none, and the smooth cutoff's middle is 450 eV in r²SCAN, 450 eV in PBEsol and 450 eV in RPBE. The search for lower electronic states was on for these energies.", "search": "Potentials only proposed the structures. 2,566 trials, many with annealing, varied the grains' slide and the boundary's number of atoms, in repeats of up to 3 coincidence cells. Most ran on the learned potential NEP89, and the learned potential PET-MAD ranked the best. The first two searches, which were independent, ended on the same energy. r²SCAN relaxed 4 candidates, and this is the lowest that ended soundly, or the simplest within 0.003 J/m² plus 0.7% of it. The cut is the weakest that the potential found among 28 flat and wavy ones.", "lab_check": "This sort missed its lab check, of clean boundaries in metals. The median of three of our higher-energy boundaries stood for a polycrystal. The energies were measured hot, and ours are at 0 K. Works of separation are unchecked.", "our_tests": "These are of samples from all our crystals. Of 62 boundaries searched again, about three times as long and from other seeds, 4 fell by 3 to 5% in energy and no other by over 1%. In 30, grains 1.7 times as thick changed the energy by 1.3% on average (at most 6.5%), and the excess volume by 0.03 Å (10% of its mean). Relaxing 13 again, with no symmetry and the program's own tolerances and test for saddles, left 12 within 0.5%, while one grain of the other transformed. On six, VASP's r²SCAN was within 3% of our DFT code's in the work of separation, and in the energy within 4%, or 0.003 J/m² for a twin of 0.02.", "geometry": {"relation": "The upper grain is the lower one turned by 180° about the boundary's normal.", "disorientation_deg": 50.5, "lower_grain's_directions": {"x": "[1-10]", "y": "[33-2]"}, "r²SCAN_lattice_constants_A": [3.169, 3.169, 3.169], "in_series": ["symmetric tilt about [1-10], at 50.5° (the tilt angle, which is 0° on (001))", "symmetric tilt about [11-2], at 63.0° (the tilt angle, which is 0° on (1-10))", "the misorientation of the (113) twin, on other planes through [1-10], at 0.0° (the plane's inclination to (113))"]}, "boundary_energy_J_m2": {"r²SCAN": 2.6, "PBEsol": 2.478, "RPBE": 2.298}, "work_of_separation_J_m2": {"r²SCAN": 5.39, "PBEsol": 5.59, "RPBE": 4.69}, "agreement": "The methods agree on the sign of the boundary's energy, and span 12% of r²SCAN's value. The methods agree on the sign of the work of separation, and span 17% of r²SCAN's value.", "r²SCAN_form": {"about": "A bond joins atoms within 3.83 Å. An atom is disturbed if its nearest shells, of twelve or more atoms, lie, as a root mean square, over a tenth of the shortest bond from their places in either grain. A hole's radius is the distance from its middle to the nearest nucleus. Counts are for one boundary.", "excess_volume_A3_per_A2": 0.32, "repeat_in_coincidence_cells": 1, "repeat's_area_A2": 33.3, "the_boundary's_plane_is": "no mirror or glide plane", "disturbed_atoms_per_nm2": 27.0, "net_bonds_missing_per_nm2": 12.0, "bonds_cut_in_separation_per_nm2": 54.0, "shortest_distances_A": {"bicrystal": {"W–W": 2.53}, "bulk": {"W–W": 2.74}}, "roomiest_hole's_radius_A": {"bicrystal": 2.25, "bulk": 1.77}}, "r²SCAN_sites": {"about": "The 12 most disturbed of the boundary's unlike sites, and then the bulk's.", "columns": ["element", "height_over_the_boundary_A", "in_each_repeat", "bonds", "shortest_bond_A", "mean_bond_A", "voronoi_volume_A3", "bader_charge_e"], "rows": [["W", -0.09, 1, 11, 2.53, 2.78, 15.4, -0.2], ["W", -0.05, 1, 14, 2.69, 3.0, 17.1, -0.06], ["W", 0.2, 1, 16, 2.69, 3.18, 20.3, 0.29], ["W", -1.39, 1, 13, 2.61, 2.91, 16.1, -0.03], ["W", -1.54, 1, 13, 2.7, 3.0, 17.6, -0.09], ["W", -2.25, 1, 13, 2.53, 2.96, 17.1, 0.0], ["W", 1.22, 1, 13, 2.61, 2.89, 15.7, -0.06], ["W", 1.44, 1, 13, 2.69, 2.95, 17.0, -0.03], ["W", 2.07, 1, 13, 2.55, 2.91, 16.3, -0.03], ["W", -3.63, 1, 13, 2.61, 2.89, 15.9, -0.05], ["W", -2.98, 1, 14, 2.69, 2.99, 17.1, 0.06], ["W", -2.67, 1, 14, 2.68, 2.92, 15.9, 0.04], ["W", "bulk", null, 14, 2.74, 2.93, 15.9, 0.0]]}, "r²SCAN_other_forms": [{"repeat_in_coincidence_cells": 2, "boundary_energy_J_m2": 2.827, "excess_volume_A3_per_A2": 0.32}, {"repeat_in_coincidence_cells": 2, "boundary_energy_J_m2": 2.87, "excess_volume_A3_per_A2": 0.35}], "r²SCAN_structure": {"about": "The relaxed bicrystal, in Cartesian Å. One boundary lies at z = 13.70, and the other at about 0.", "cell": [[4.482, 0.0, 0.0], [-2.241, 7.432, 0.0], [0.0, 0.0, 27.399]], "atoms": ["W 3.36 1.73 0.20", "W 1.12 6.44 1.22", "W 1.12 3.71 1.44", "W 1.12 1.10 2.07", "W -1.12 5.73 2.52", "W 3.36 3.06 2.87", "W 3.36 0.38 3.46", "W 1.12 5.06 3.93", "W 1.12 2.40 4.37", "W -1.12 7.11 4.88", "W -1.12 4.40 5.34", "W 3.36 1.73 5.81", "W 1.12 6.45 6.29", "W 1.12 3.74 6.78", "W 1.12 1.04 7.26", "W -1.12 5.76 7.74", "W 3.36 3.08 8.22", "W 3.36 0.38 8.66", "W 1.12 5.09 9.17", "W 1.12 2.43 9.64", "W -1.12 7.10 10.07", "W -1.12 4.42 10.72", "W 3.36 1.75 11.03", "W 1.12 6.37 11.45", "W 1.12 3.76 12.16", "W 1.12 1.01 12.31", "W 3.36 0.25 13.61", "W 3.36 3.02 13.65", "W -1.12 5.70 13.90", "W 1.12 1.00 14.92", "W 1.12 3.72 15.14", "W 1.12 6.33 15.77", "W 3.36 1.70 16.22", "W -1.12 4.37 16.57", "W -1.12 7.05 17.16", "W 1.12 2.37 17.63", "W 1.12 5.03 18.07", "W 3.36 0.32 18.58", "W 3.36 3.03 19.04", "W -1.12 5.70 19.51", "W 1.12 0.99 19.99", "W 1.12 3.69 20.48", "W 1.12 6.39 20.96", "W 3.36 1.68 21.44", "W -1.12 4.35 21.92", "W -1.12 7.05 22.36", "W 1.12 2.34 22.87", "W 1.12 5.00 23.34", "W 3.36 0.33 23.77", "W 3.36 3.01 24.42", "W -1.12 5.68 24.73", "W 1.12 1.06 25.15", "W 1.12 3.67 25.86", "W 1.12 6.42 26.01", "W -1.12 7.18 27.31", "W -1.12 4.41 27.35"]}, "run_times": ["search for the boundary's low forms, on the learned potential NEP89 (in LAMMPS) and the learned potential PET-MAD, 2 runs: 468 to 494 s each on 16 vCPUs (Intel Xeon).", "r²SCAN relaxation of the bulk, in our DFT code (1 atoms): 18 s on 16 vCPUs (AMD EPYC).", "r²SCAN relaxation of one form of the boundary, with single points of it and of the perfect crystal, in our DFT code, 4 runs (54 to 110 atoms): 134 to 388 s each on 16 vCPUs (AMD EPYC).", "search for the boundary's lowest vacancy and self-interstitial, on the search's potentials (168 atoms): 88 s on 16 vCPUs (AMD EPYC).", "r²SCAN relaxation of the boundary's supercell, in our DFT code, 2 runs (168 atoms): 125 to 249 s each on 16 vCPUs (AMD EPYC).", "search for the weakest cut, on the learned potential PET-MAD (56 atoms): 56 s on 16 vCPUs (AMD EPYC).", "r²SCAN relaxation and single point of the cleaved cell, in our DFT code (56 atoms): 532 s on 16 vCPUs (AMD EPYC).", "r²SCAN single points of the bicrystal and the perfect crystal, in our DFT code (56 atoms): 452 s on 16 vCPUs (AMD EPYC).", "PBEsol relaxation of the bulk, in our DFT code (1 atoms): 13 s on 16 vCPUs (AMD EPYC).", "PBEsol single points of the bicrystal and the perfect crystal, in our DFT code (56 atoms): 287 s on 16 vCPUs (AMD EPYC).", "PBEsol single point of the cleaved cell, in our DFT code (56 atoms): 544 s on 16 vCPUs (Intel Xeon).", "RPBE relaxation of the bulk, in our DFT code (1 atoms): 14 s on 16 vCPUs (AMD EPYC).", "RPBE single points of the bicrystal and the perfect crystal, in our DFT code (56 atoms): 265 s on 16 vCPUs (AMD EPYC).", "RPBE single point of the cleaved cell, in our DFT code (56 atoms): 695 s on 16 vCPUs (Intel Xeon).", "r²SCAN single points of the bicrystal and the perfect crystal, in our DFT code, 2 runs (108 to 110 atoms): 1,192 to 1,664 s each on 32 vCPUs (Intel Xeon)."]}